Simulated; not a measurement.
{"material": "amorphous SiO₂/largely crystalline HfO₂ with an oxide layer of 50% Pb and 50% Ti", "family": "dipole layers between amorphous silica and largely crystalline hafnia", "design": {"dopant": "Ti", "codopant": "Pb", "share": 50}, "added_cations_1e14_per_cm2": {"Pb": 3.63, "Ti": 3.63}, "method": "Learned potentials made this structure. NEP89 quenched the two films, and PET-MAD relaxed them, and then, with every mass set to 25 u, melted the middle of the stack at 5000 K, held it at 3200 K for 4.5 ps, cooled it to 1400 K in 9 ps and then to 100 K, and relaxed it. r²SCAN at 500 eV (PAW, Γ point, dipole correction) then relaxed it for up to 12 steps, towards 0.12 eV/Å. Atoms tagged 0 stayed where the potentials put them, and those tagged 2 moved as one body. The undoped stacks' and crystalline oxides' values were calculated beforehand in the DFT code, with the same PAW files. A threshold shift is the vacuum step of a blank, which is the same stack with a layer of HfO₂, less this stack's.", "check_against_measurements": "This method missed its check: for six elements, differences between mean shifts were 0.32 V off, where 0.25 was allowed and predicting no change gives 0.44. That supports a large change's direction, and not its size. The other quantities are unchecked. No measured shift was compared for Pb. Measured with Ti alone, in other stacks: about +0.25 V for 1 nm of its oxide (Maeng et al., Applied Physics Letters 96, 082905, 2010).", "limits": "There is no silicon channel, gate metal or fixed charge, and the layer was put at the interface by hand. The potentials have no explicit long-range electrostatics. PET-MAD's energies favour large dipoles more than r²SCAN's do, so it probably exaggerates differences between layers. The slab's free faces can set its gap. The melt's height is fixed by an assumed volume for each oxide, which the added thickness mostly repeats.", "note": "This is one small glass. Its step scatters from glass to glass by 0.6 to 1.2 V, depending on the layer, so only the mean of many is a prediction. A state's shares are as the DFT code divides it among the atoms, and another division would give other shares.", "zero_of_the_shifts": "The blank only adds HfO₂ to HfO₂, which should shift nothing, yet its vacuum step lies 0.26 ± 0.05 V from that of the stack with no layer, for an unknown cause. So the zero of these shifts is unsure by about that much, and those from the blank were mostly more negative than the measured ones.", "threshold_shift_of_all_cells_V": {"mean": -0.456, "standard_error": 0.061, "cells": 127, "mean_from_the_stack_with_no_layer": -0.196}, "r2SCAN": {"vacuum_step_hafnia_less_silica_eV": -1.386, "slab_gap_eV": 3.361, "highest_filled_state_shares": {"Si": 0.0, "O": 0.89, "Hf": 0.04, "Pb": 0.07, "Ti": 0.0}, "lowest_empty_state_shares": {"Si": 0.0, "O": 0.19, "Hf": 0.03, "Pb": 0.02, "Ti": 0.76}, "threshold_shift_V": -0.14, "largest_force_left_eV_per_angstrom": 0.064, "dopants": {"Pb": {"effective_coordination_number": 3.43, "oxygen_bond_angstrom": 2.353, "share_of_its_oxygens_on_Si": 0.19, "share_of_its_oxygens_on_Hf": 0.88}, "Ti": {"effective_coordination_number": 4.39, "oxygen_bond_angstrom": 1.877, "share_of_its_oxygens_on_Si": 0.33, "share_of_its_oxygens_on_Hf": 0.61}}, "Si_O_Si_bridges": 42, "oxygens_on_one_Si": 12, "O_O_bonds": 0}, "structure_from_the_learned_potentials": {"cell_angstrom": [10.5, 10.5, 30.0], "elements": "Si Si O O Si O Si O Si Si O O O O O O Si O O Si O O Si O O O O O Si O O O O Si O O Si Si O O Si O Si Si O O Si Si O O O O O O Si O O O O O O O Si O O Si O Si Si O O Si O O O Hf Hf O Hf Hf O Hf Hf O O O O O O Hf O O O O O O O O O Hf Hf O O O Hf Hf O O O Hf O O O O Hf O Hf O O Hf Hf O Hf Hf Hf Hf O O O O O Hf O Hf O O O O O Hf O O O Hf O Pb Pb Ti O O O O Ti O Pb O Ti O Ti O Pb O O O", "tags": "10101111000111100010000110110000000110011110001110101001110001100001000111221222111212212211122122212112111212222121112212112121112222112121112211111111111111111111", "positions_angstrom": [[2.581, 4.9, 13.268], [3.743, 7.962, 6.531], [9.906, 5.748, 11.782], [6.683, 7.696, 8.426], [9.483, 7.224, 12.238], [1.29, 7.76, 9.915], [6.046, 9.977, 12.787], [2.711, 5.603, 9.586], [7.82, 4.75, 7.584], [2.595, 2.684, 7.86], [5.491, 1.182, 6.697], [1.59, 9.659, 12.557], [5.843, 5.864, 13.287], [5.237, 0.407, 13.811], [5.885, 10.304, 11.158], [7.615, 5.301, 9.102], [2.109, 6.927, 8.84], [10.08, 1.79, 8.696], [6.228, 6.781, 10.848], [6.416, 6.373, 9.31], [4.412, 10.348, 8.659], [3.906, 3.559, 8.179], [4.159, 0.345, 7.123], [7.585, 9.995, 13.357], [5.59, 8.411, 12.857], [9.396, 4.462, 7.42], [2.838, 3.73, 12.158], [4.141, 1.622, 10.832], [6.806, 7.455, 6.814], [1.114, 6.364, 7.708], [6.284, 1.548, 9.194], [2.072, 2.208, 9.296], [2.573, 7.153, 5.678], [4.028, 4.717, 9.3], [5.128, 5.672, 8.647], [7.694, 1.939, 14.282], [10.466, 8.678, 9.743], [6.64, 1.864, 7.628], [7.368, 5.939, 6.558], [2.371, 6.405, 12.709], [0.86, 0.598, 12.721], [7.967, 7.233, 12.789], [8.519, 0.537, 14.199], [9.496, 8.738, 6.886], [3.752, 9.564, 6.231], [1.523, 3.654, 7.187], [4.25, 3.036, 11.654], [0.768, 1.281, 9.714], [4.76, 4.141, 10.598], [0.493, 5.216, 5.491], [10.45, 7.655, 13.504], [6.892, 3.44, 7.351], [1.31, 4.291, 14.103], [9.544, 8.254, 8.447], [1.056, 6.641, 6.116], [9.603, 8.388, 11.077], [0.623, 10.162, 9.579], [0.693, 1.5, 11.333], [3.296, 7.754, 8.095], [2.926, 1.389, 6.97], [8.011, 1.134, 7.231], [9.854, 0.571, 13.276], [5.203, 5.442, 14.704], [10.473, 7.84, 5.934], [5.292, 7.533, 6.198], [9.605, 1.288, 7.202], [10.063, 10.273, 6.821], [5.157, 0.658, 9.967], [0.107, 3.94, 6.483], [7.954, 8.522, 6.344], [10.096, 2.412, 6.094], [6.408, 7.089, 12.416], [1.473, 2.066, 16.966], [5.439, 7.411, 18.692], [1.836, 4.033, 22.692], [8.556, 0.532, 24.074], [9.853, 1.609, 16.877], [4.554, 7.538, 22.499], [3.309, 0.534, 24.084], [5.97, 2.284, 22.973], [5.078, 6.713, 15.702], [1.792, 5.699, 19.07], [4.467, 4.02, 20.334], [9.806, 4.036, 22.488], [0.528, 5.729, 20.877], [9.805, 0.535, 22.492], [4.605, 2.288, 24.45], [0.483, 4.059, 18.84], [4.555, 0.538, 22.496], [0.722, 5.784, 22.974], [0.381, 7.212, 18.831], [3.227, 5.94, 20.409], [8.192, 0.308, 19.182], [9.804, 7.535, 22.489], [1.835, 7.536, 22.694], [10.351, 2.633, 15.265], [9.853, 2.287, 24.448], [7.413, 9.285, 24.498], [7.412, 5.78, 24.503], [1.8, 2.392, 19.141], [5.97, 9.284, 22.976], [1.745, 1.438, 13.793], [0.142, 0.978, 18.756], [2.162, 2.284, 24.509], [9.646, 7.397, 20.358], [6.936, 2.118, 18.892], [6.048, 1.69, 16.712], [2.163, 9.285, 24.508], [10.408, 9.394, 20.613], [3.307, 7.534, 24.086], [7.084, 0.534, 22.682], [4.555, 4.042, 22.498], [1.835, 0.534, 22.696], [5.58, 9.32, 20.915], [0.722, 2.284, 22.977], [5.537, 0.548, 18.792], [6.901, 6.0, 19.062], [7.724, 5.966, 17.325], [9.854, 9.28, 24.448], [8.559, 7.531, 24.075], [4.263, 0.866, 17.056], [7.412, 2.282, 24.497], [4.307, 0.48, 20.402], [4.444, 7.651, 20.409], [0.721, 9.284, 22.977], [5.704, 2.207, 14.654], [7.085, 4.034, 22.683], [8.44, 2.817, 17.54], [4.192, 9.427, 16.722], [6.036, 4.018, 18.938], [7.082, 7.532, 22.69], [3.307, 4.034, 24.085], [9.854, 5.782, 24.445], [8.558, 4.032, 24.073], [5.732, 2.222, 20.758], [3.059, 4.0, 18.761], [4.604, 5.785, 24.46], [8.51, 5.536, 20.253], [2.162, 5.785, 24.505], [9.724, 3.985, 20.43], [7.95, 7.853, 19.498], [5.706, 5.8, 20.867], [4.606, 9.287, 24.454], [5.968, 5.782, 22.981], [3.684, 2.119, 15.554], [8.301, 4.59, 15.858], [7.036, 9.133, 17.919], [3.702, 7.71, 16.366], [3.107, 9.162, 20.159], [3.05, 0.833, 18.667], [2.47, 8.04, 15.027], [5.228, 2.986, 12.895], [1.706, 7.995, 13.402], [3.694, 4.907, 14.448], [1.501, 9.229, 18.529], [9.005, 0.176, 15.741], [1.735, 2.619, 15.152], [0.496, 2.254, 20.844], [9.586, 0.682, 20.294], [8.462, 2.439, 20.308], [9.918, 3.807, 12.727], [6.07, 4.224, 15.32], [3.213, 2.317, 20.656], [2.744, 6.917, 17.689]]}, "structure_after_r2SCAN": {"cell_angstrom": [10.5, 10.5, 30.0], "elements": "Si Si O O Si O Si O Si Si O O O O O O Si O O Si O O Si O O O O O Si O O O O Si O O Si Si O O Si O Si Si O O Si Si O O O O O O Si O O O O O O O Si O O Si O Si Si O O Si O O O Hf Hf O Hf Hf O Hf Hf O O O O O O Hf O O O O O O O O O Hf Hf O O O Hf Hf O O O Hf O O O O Hf O Hf O O Hf Hf O Hf Hf Hf Hf O O O O O Hf O Hf O O O O O Hf O O O Hf O Pb Pb Ti O O O O Ti O Pb O Ti O Ti O Pb O O O", "tags": "10101111000111100010000110110000000110011110001110101001110001100001000111221222111212212211122122212112111212222121112212112121112222112121112211111111111111111111", "positions_angstrom": [[2.396, 4.836, 13.071], [3.743, 7.962, 6.531], [9.667, 5.689, 11.742], [6.683, 7.696, 8.426], [9.34, 7.177, 12.206], [1.281, 7.752, 9.92], [5.855, 9.905, 12.729], [2.711, 5.601, 9.579], [7.82, 4.75, 7.584], [2.595, 2.684, 7.86], [5.491, 1.182, 6.697], [1.424, 9.589, 12.441], [5.73, 5.816, 13.252], [5.018, 0.351, 13.716], [5.81, 10.248, 11.112], [7.615, 5.301, 9.102], [2.109, 6.927, 8.84], [10.08, 1.79, 8.696], [6.183, 6.765, 10.837], [6.416, 6.373, 9.31], [4.412, 10.348, 8.659], [3.906, 3.559, 8.179], [4.159, 0.345, 7.123], [7.381, 9.894, 13.308], [5.389, 8.346, 12.8], [9.396, 4.462, 7.42], [2.716, 3.649, 11.999], [4.106, 1.599, 10.77], [6.806, 7.455, 6.814], [1.114, 6.364, 7.708], [6.284, 1.548, 9.194], [2.072, 2.208, 9.296], [2.573, 7.153, 5.678], [4.028, 4.717, 9.3], [5.128, 5.672, 8.647], [7.49, 1.856, 14.142], [10.449, 8.662, 9.752], [6.64, 1.864, 7.628], [7.368, 5.939, 6.558], [2.21, 6.335, 12.499], [0.685, 0.511, 12.643], [7.836, 7.256, 12.8], [8.331, 0.462, 14.062], [9.496, 8.738, 6.886], [3.752, 9.564, 6.231], [1.523, 3.654, 7.187], [4.168, 3.01, 11.577], [0.764, 1.267, 9.699], [4.754, 4.132, 10.588], [0.493, 5.216, 5.491], [10.332, 7.572, 13.462], [6.892, 3.44, 7.351], [1.1, 4.237, 13.868], [9.544, 8.254, 8.447], [1.056, 6.641, 6.116], [9.537, 8.341, 11.05], [0.611, 10.147, 9.569], [0.613, 1.486, 11.303], [3.296, 7.754, 8.095], [2.926, 1.389, 6.97], [8.011, 1.134, 7.231], [9.646, 0.47, 13.11], [4.977, 5.367, 14.605], [10.473, 7.84, 5.934], [5.292, 7.533, 6.198], [9.605, 1.288, 7.202], [10.063, 10.273, 6.821], [5.141, 0.648, 9.938], [0.107, 3.94, 6.483], [7.954, 8.522, 6.344], [10.096, 2.412, 6.094], [6.288, 7.06, 12.408], [1.105, 2.147, 16.764], [4.925, 7.412, 18.363], [1.316, 4.053, 22.421], [8.035, 0.552, 23.803], [9.499, 1.706, 16.636], [4.034, 7.558, 22.228], [2.788, 0.554, 23.813], [5.449, 2.304, 22.702], [4.802, 6.617, 15.617], [1.301, 5.714, 18.854], [4.007, 4.032, 20.07], [9.286, 4.056, 22.217], [0.017, 5.745, 20.611], [9.285, 0.555, 22.221], [4.085, 2.307, 24.179], [0.016, 4.07, 18.579], [4.034, 0.558, 22.225], [0.202, 5.804, 22.703], [-0.108, 7.23, 18.568], [2.721, 5.963, 20.198], [7.752, 0.321, 18.89], [9.283, 7.555, 22.218], [1.315, 7.556, 22.423], [10.052, 2.673, 15.004], [9.333, 2.307, 24.177], [6.893, 9.305, 24.227], [6.892, 5.8, 24.232], [1.363, 2.415, 18.914], [5.449, 9.304, 22.705], [1.519, 1.321, 13.764], [-0.279, 0.999, 18.492], [1.642, 2.304, 24.238], [9.142, 7.418, 20.086], [6.494, 2.126, 18.634], [5.75, 1.609, 16.573], [1.643, 9.305, 24.237], [9.913, 9.412, 20.335], [2.787, 7.554, 23.814], [6.564, 0.554, 22.411], [4.035, 4.061, 22.227], [1.314, 0.554, 22.424], [5.072, 9.316, 20.647], [0.202, 2.304, 22.706], [5.097, 0.539, 18.595], [6.417, 6.008, 18.763], [7.335, 6.048, 17.08], [9.334, 9.3, 24.177], [8.038, 7.55, 23.804], [3.895, 0.821, 16.865], [6.891, 2.302, 24.226], [3.813, 0.467, 20.146], [3.949, 7.656, 20.124], [0.201, 9.303, 22.706], [5.518, 2.143, 14.554], [6.565, 4.054, 22.412], [8.059, 2.885, 17.302], [3.842, 9.401, 16.529], [5.576, 4.033, 18.661], [6.561, 7.552, 22.419], [2.787, 4.054, 23.814], [9.333, 5.801, 24.174], [8.037, 4.051, 23.802], [5.253, 2.254, 20.491], [2.602, 4.035, 18.534], [4.084, 5.805, 24.189], [8.021, 5.547, 19.944], [1.641, 5.805, 24.234], [9.234, 4.001, 20.156], [7.435, 7.88, 19.254], [5.219, 5.83, 20.578], [4.086, 9.307, 24.183], [5.447, 5.802, 22.71], [3.415, 2.129, 15.404], [8.049, 4.686, 15.664], [6.637, 9.14, 17.608], [3.457, 7.629, 16.314], [2.612, 9.158, 19.85], [2.602, 0.844, 18.399], [2.306, 7.887, 14.887], [5.121, 2.98, 12.829], [1.575, 7.905, 13.263], [3.49, 4.84, 14.266], [1.025, 9.22, 18.182], [8.802, 0.136, 15.606], [1.482, 2.628, 14.986], [0.011, 2.277, 20.582], [9.133, 0.697, 20.016], [7.994, 2.441, 20.051], [9.646, 3.677, 12.575], [5.834, 4.154, 15.246], [2.74, 2.324, 20.418], [2.313, 6.934, 17.535]]}, "run_times": ["melt and quench of 2 cells with the learned potential PET-MAD, 64 runs (164 atoms): 3,334 to 6,077 s each on 4 vCPUs (AMD EPYC).", "r²SCAN relaxation, 127 runs (164 atoms): 115 to 1,108 s each on 16 vCPUs (AMD EPYC, Intel Xeon).", "HSE06 single point, 4 runs (164 atoms): 477 to 693 s each on 16 vCPUs (AMD EPYC)."]}